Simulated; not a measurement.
{"formula": "HfZr3O8", "space_group": "I-42m", "property": "lattice thermal conductivity", "of": {"temperature_K": 300}, "method": {"name": "the phonons' Boltzmann equation with three-phonon, four-phonon and isotope scattering, and wave-like tunnelling between branches, on forces from r²SCAN", "program": "The DFT code, phono3py 4.13 and FourPhonon 1.3, with our own scripts for the force constants", "known_error": "In our test of r²SCAN near 300 K on 7 crystals with such strongly damped phonons, it was typically a factor of 1.4 from the measured value, and mostly too low."}, "notes": ["The conductivity is the ordered model's. Scattering by disorder is left out, so the disordered alloy's may be several times lower, above all where it mixes unlike masses.", "The conductivity is a mean over directions, for the perfect lattice as it is at 0 K, whether or not that survives to this temperature.", "The force constants were fitted to the forces in 118 randomly displaced supercells, with Born charges found by perturbation theory with r²SCAN.", "The strongest bonds set the cubic forces' share, which says little of a loosely held atom.", "The carriers' medians are weighted by the heat that each mode carries, and that of the free path needn't be the product of the other two. These medians follow whichever modes still carry the heat, so more scattering can raise them.", "Branches are counted from the lowest at each wavevector.", "The phonons' mesh has 810 wavevectors, and a listed mode's share of the heat is that of all its equivalent wavevectors together. The modes nearest Γ also stand for the longer waves that the mesh misses, so their shares, and those of the lowest frequencies, depend on the mesh.", "Tunnelling between branches is in the conductivity, and is left out of the shares of the heat and of the medians. Tunnelling isn't calculated again for any figure in grains, with one isotope or without four-phonon scattering.", "The grains' walls are taken to scatter every phonon.", "Wavevectors q are in the reciprocal axes of the conventional cell.", "The values leave out spin–orbit coupling.", "The remaining notes are on the crystal's structure and ground state.", "The gap in r²SCAN is typically 20 to 30% too narrow, by our tests."], "caution": "Some of these results are doubtful; see the notes after them.", "values": {"conductivity_W_per_m_K": 3.6, "conductivity_by_axis_W_per_m_K": {"a": 3.9, "b": 3.9, "c": 3.0}, "isotopically_pure_conductivity_W_per_m_K": 3.6, "conductivity_in_100_nm_grains_W_per_m_K": 3.4, "lattice_thermal_diffusivity_mm2_per_s": 1.3, "isochoric_heat_capacity_MJ_per_m3_K": 2.79, "heat_carriers": {"median_free_path_nm": 1.6, "median_speed_km_per_s": 3.5, "median_lifetime_ps": 0.4, "percent_of_heat_capacity_that_carries_half_the_heat": 11}, "frequency_below_which_heat_is_carried_cm-1": {"50%": 172, "90%": 462}, "percent_of_heat_by_frequency_cm-1": {"0 to 100": 37, "100 to 200": 18, "200 to 300": 15, "300 to 400": 14, "400 to 500": 7, "500 to 600": 7, "over 600": 2}, "percent_of_heat_by_branch": {"1": 11, "2": 13, "3": 13, "4": 3, "5": 2, "6": 2, "7 to 36": 55}, "modes_that_carry_the_most_heat": [{"branch": 3, "at": "q = (1/9, 0, 0)", "equivalent_wavevectors": 4, "frequency_cm-1": 58, "speed_km_per_s": 7.7, "lifetime_ps": 9.7, "percent_of_heat": 6.2}, {"branch": 2, "at": "q = (1/9, 0, 1/5)", "equivalent_wavevectors": 8, "frequency_cm-1": 41, "speed_km_per_s": 4.9, "lifetime_ps": 6.5, "percent_of_heat": 2.7}, {"branch": 3, "at": "q = (1/9, 0, 1/5)", "equivalent_wavevectors": 8, "frequency_cm-1": 59, "speed_km_per_s": 6.7, "lifetime_ps": 2.5, "percent_of_heat": 2.0}, {"branch": 1, "at": "q = (1/9, 1/9, 1/5)", "equivalent_wavevectors": 8, "frequency_cm-1": 45, "speed_km_per_s": 4.9, "lifetime_ps": 5.1, "percent_of_heat": 1.9}, {"branch": 1, "at": "q = (2/9, 1/9, 1/5)", "equivalent_wavevectors": 16, "frequency_cm-1": 55, "speed_km_per_s": 4.3, "lifetime_ps": 2.9, "percent_of_heat": 1.4}, {"branch": 3, "at": "q = (0, 0, 1/5)", "equivalent_wavevectors": 2, "frequency_cm-1": 40, "speed_km_per_s": 6.2, "lifetime_ps": 7.2, "percent_of_heat": 1.2}, {"branch": 2, "at": "q = (2/9, 0, 1/5)", "equivalent_wavevectors": 8, "frequency_cm-1": 51, "speed_km_per_s": 4.6, "lifetime_ps": 3.2, "percent_of_heat": 0.9}, {"branch": 2, "at": "q = (1/9, 0, 0)", "equivalent_wavevectors": 4, "frequency_cm-1": 22, "speed_km_per_s": 2.9, "lifetime_ps": 8.9, "percent_of_heat": 0.9}], "heat_capacity_weighted_anharmonic_linewidth_percent_of_frequency": 6.0, "cubic_forces_at_classical_thermal_displacements_percent_of_harmonic": 12, "four_phonon_percent_of_heat_carrying_phonons_scattering": 13, "tunnelling_percent_of_conductivity": 23}, "structure": {"cell": {"a": 5.084, "c": 10.444}, "sites": [["Hf", "2a", 0, 0, 0], ["Zr", "2b", 0, 0, 0.5], ["Zr", "4d", 0, 0.5, 0.25], ["O", "8i", 0.2487, 0.2487, 0.098], ["O", "8i", 0.2501, 0.2501, 0.8487]], "relaxed_in": "r²SCAN", "starting_structure": "an ordered model of a disordered alloy, made by putting other elements into a structure from the Materials Project or the Crystallography Open Database and relaxing it with the learned potential PET-OMat"}, "ground_state": {"method": "r²SCAN", "program": "dft", "energy_above_hull_meV_per_atom": 32, "magnetic_order": "none"}, "notes_on_the_results": {"notes": ["The conductivity would be 14% higher without four-phonon scattering, and 4% lower in the relaxation-time approximation.", "Our own correction for the longest sound waves, which phono3py's mesh samples poorly, gives 5% of the conductivity.", "At 300 K its phonons are strongly damped. Heat then also shifts their frequencies, which is left out, and can change the value by a third or more.", "A separate calculation of its harmonic spectrum, by frozen waves, found no imaginary mode at its own wavevectors."]}, "run_times": {"this_property": ["Drawing of randomly displaced supercells: 2 s on 4 vCPUs (AMD EPYC).", "r²SCAN single point, 38 runs: from 8 s (60 atoms, 2×2×2 k-mesh) to 16 s (60 atoms, 12 k-points) on 16 vCPUs (AMD EPYC), summing to 6.7 min.", "r²SCAN single point, 84 runs: from 12 s (36 atoms, 2×2×2 k-mesh) to 32 s (60 atoms, 6 k-points) on 4 vCPUs (AMD EPYC), summing to 30 min.", "r²SCAN DFPT permittivity and Born charges with their ground state (12 atoms, 75 k-points, 75-point k-mesh for the density and further k-points of its own for the field's response): 12 s on 4 vCPUs (AMD EPYC).", "phono3py and FourPhonon, phonon Boltzmann transport with three-phonon scattering and randomly sampled four-phonon processes, after a fit of force constants to given forces (12 atoms, 810 three-phonon q-points): 5.2 min on 16 vCPUs (Intel Xeon).", "Together these used 5.2 vCPU-hours."]}}